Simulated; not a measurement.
{"material": "amorphous SiO₂/largely crystalline HfO₂ with an oxide layer of 75% Zr and 25% Ta", "family": "dipole layers between amorphous silica and largely crystalline hafnia", "design": {"dopant": "Zr", "codopant": "Ta", "share": 25}, "added_cations_1e14_per_cm2": {"Ta": 1.81, "Zr": 5.44}, "method": "Learned potentials made this structure. NEP89 quenched the two films, and PET-MAD relaxed them, and then, with every mass set to 25 u, melted the middle of the stack at 5000 K, held it at 3200 K for 4.5 ps, cooled it to 1400 K in 9 ps and then to 100 K, and relaxed it. r²SCAN at 500 eV (PAW, Γ point, dipole correction) then relaxed it for up to 12 steps, towards 0.12 eV/Å. Atoms tagged 0 stayed where the potentials put them, and those tagged 2 moved as one body. The undoped stacks' and crystalline oxides' values were calculated beforehand in the DFT code, with the same PAW files. A threshold shift is the vacuum step of a blank, which is the same stack with a layer of HfO₂, less this stack's.", "check_against_measurements": "This method missed its check: for six elements, differences between mean shifts were 0.32 V off, where 0.25 was allowed and predicting no change gives 0.44. That supports a large change's direction, and not its size. The other quantities are unchecked. No measured shift was compared for Zr.", "limits": "There is no silicon channel, gate metal or fixed charge, and the layer was put at the interface by hand. The potentials have no explicit long-range electrostatics. PET-MAD's energies favour large dipoles more than r²SCAN's do, so it probably exaggerates differences between layers. The slab's free faces can set its gap. The melt's height is fixed by an assumed volume for each oxide, which the added thickness mostly repeats.", "note": "This is one small glass. Its step scatters from glass to glass by 0.6 to 1.2 V, depending on the layer, so only the mean of many is a prediction. A state's shares are as the DFT code divides it among the atoms, and another division would give other shares.", "zero_of_the_shifts": "The blank only adds HfO₂ to HfO₂, which should shift nothing, yet its vacuum step lies 0.26 ± 0.05 V from that of the stack with no layer, for an unknown cause. So the zero of these shifts is unsure by about that much, and those from the blank were mostly more negative than the measured ones. This layer's mean shift is negative from the blank and positive from the stack with no layer, so the calculation doesn't show which way it moves a threshold.", "threshold_shift_of_all_cells_V": {"mean": -0.126, "standard_error": 0.059, "cells": 127, "mean_from_the_stack_with_no_layer": 0.139}, "r2SCAN": {"vacuum_step_hafnia_less_silica_eV": -2.697, "slab_gap_eV": 3.682, "highest_filled_state_shares": {"O": 0.96, "Si": 0.02, "Hf": 0.0, "Zr": 0.01, "Ta": 0.0}, "lowest_empty_state_shares": {"O": 0.39, "Si": 0.0, "Hf": 0.61, "Zr": 0.0, "Ta": 0.0}, "threshold_shift_V": 1.526, "largest_force_left_eV_per_angstrom": 0.079, "dopants": {"Ta": {"effective_coordination_number": 5.4, "oxygen_bond_angstrom": 1.974, "share_of_its_oxygens_on_Si": 0.0, "share_of_its_oxygens_on_Hf": 0.83}, "Zr": {"effective_coordination_number": 4.28, "oxygen_bond_angstrom": 2.019, "share_of_its_oxygens_on_Si": 0.38, "share_of_its_oxygens_on_Hf": 0.46}}, "Si_O_Si_bridges": 43, "oxygens_on_one_Si": 10, "O_O_bonds": 0}, "structure_from_the_learned_potentials": {"cell_angstrom": [10.5, 10.5, 29.0], "elements": "O O O O O Si Si O O O O O O O Si O O Si O O O Si Si Si Si O O Si O O O Si O Si O O O O O O O Si O O O Si O Si O O Si Si O O Si O Si O O Si Si O O O Si O Si O O Si O Si Hf Hf Hf Hf Hf O O O O Hf O O Hf O Hf Hf Hf O O O O Hf O Hf O O O O O O O O O O O O O O O Hf Hf O Hf O Hf O O O Hf O Hf O O O O Hf O Hf O Hf Hf Hf O O O O O O O O O Hf O O O O O Zr O O O O Ta O Zr Ta O O O Zr O O O Zr Zr O Zr", "tags": "1110111100111110000111101000101100000110110110000100000100101100011000012121212121222121221112221112222122112112122122121111221111112122122122111111111111111111111111111", "positions_angstrom": [[3.378, 8.691, 12.916], [2.39, 7.96, 10.507], [2.293, 4.612, 9.962], [6.349, 4.383, 5.722], [6.964, 8.884, 9.34], [3.122, 7.48, 11.864], [0.751, 5.598, 12.975], [4.565, 6.89, 11.416], [3.03, 7.819, 6.074], [0.044, 4.913, 8.452], [10.409, 0.46, 9.647], [9.443, 2.497, 12.395], [8.785, 0.476, 13.886], [4.858, 4.564, 10.375], [1.006, 0.795, 10.758], [4.617, 9.996, 6.242], [5.6, 1.878, 5.728], [1.66, 4.864, 8.508], [2.139, 3.711, 7.476], [2.045, 6.461, 12.518], [6.838, 5.616, 11.767], [6.368, 0.967, 11.36], [2.476, 9.097, 9.388], [7.954, 4.515, 5.986], [5.666, 5.923, 10.686], [3.749, 8.804, 8.423], [10.024, 2.492, 7.408], [2.183, 3.877, 5.855], [6.262, 2.206, 10.297], [4.959, 3.397, 7.801], [0.484, 0.319, 12.235], [10.177, 3.308, 11.208], [3.728, 3.622, 5.425], [8.817, 10.15, 6.122], [9.662, 0.844, 5.39], [1.021, 2.878, 5.26], [1.15, 9.013, 8.421], [5.06, 10.495, 11.309], [6.291, 6.463, 9.276], [2.187, 6.271, 7.913], [0.021, 4.808, 11.735], [3.492, 3.727, 10.642], [5.723, 0.973, 8.201], [9.41, 8.654, 9.996], [2.35, 0.006, 10.257], [6.803, 7.678, 8.273], [1.872, 5.429, 5.447], [10.202, 9.527, 8.904], [5.679, 7.827, 7.104], [1.035, 2.431, 10.846], [5.149, 3.364, 6.174], [10.038, 2.383, 5.78], [9.385, 9.998, 7.623], [8.171, 4.303, 7.601], [5.798, 0.552, 6.618], [3.758, 2.365, 9.778], [9.48, 3.697, 8.35], [8.848, 3.365, 5.24], [7.732, 0.121, 11.067], [4.233, 8.568, 6.909], [7.95, 9.055, 10.652], [9.22, 3.308, 9.894], [7.244, 10.468, 6.239], [8.555, 5.945, 5.469], [9.135, 7.288, 6.189], [1.345, 4.536, 14.034], [5.202, 2.287, 9.023], [8.223, 7.359, 7.548], [0.26, 7.228, 6.366], [1.817, 6.752, 6.402], [8.934, 8.699, 5.387], [10.048, 1.234, 13.245], [1.048, 1.295, 23.324], [7.734, 2.882, 18.458], [3.643, 3.045, 22.239], [0.207, 8.234, 19.622], [8.891, 6.545, 22.216], [0.53, 9.479, 15.464], [2.526, 4.794, 21.944], [7.433, 4.892, 14.55], [7.772, 4.796, 21.931], [5.083, 4.746, 19.538], [5.014, 3.049, 23.713], [7.456, 10.039, 23.749], [6.308, 1.294, 23.335], [9.261, 10.075, 20.028], [3.644, 6.547, 22.236], [2.65, 2.927, 18.078], [8.889, 10.045, 22.215], [2.2, 3.043, 23.76], [1.405, 0.908, 17.814], [1.101, 6.295, 19.317], [4.234, 9.992, 19.998], [6.308, 4.795, 23.332], [10.258, 3.045, 23.691], [1.052, 4.792, 23.326], [3.879, 1.316, 18.252], [7.7, 10.064, 16.245], [3.825, 3.066, 20.073], [5.053, 1.301, 21.754], [5.054, 8.295, 21.752], [7.457, 6.545, 23.747], [2.199, 6.545, 23.753], [7.097, 2.582, 16.039], [7.772, 8.294, 21.928], [10.3, 1.298, 21.734], [6.421, 3.124, 20.032], [4.621, 4.023, 14.961], [10.301, 8.299, 21.736], [6.244, 6.241, 16.72], [1.027, 6.377, 16.518], [6.31, 8.292, 23.331], [7.952, 6.749, 17.97], [7.456, 3.046, 23.749], [1.052, 8.296, 23.324], [3.142, 10.016, 16.516], [3.641, 10.048, 22.235], [5.012, 10.048, 23.707], [6.787, 0.944, 18.699], [2.198, 10.046, 23.756], [1.627, 0.632, 15.683], [9.152, 6.631, 20.042], [5.196, 1.471, 19.744], [6.03, 3.95, 17.81], [10.259, 6.546, 23.69], [5.012, 6.547, 23.712], [9.125, 2.987, 20.087], [5.306, 7.99, 19.688], [8.558, 7.111, 16.043], [2.628, 6.67, 17.618], [1.007, 3.191, 19.199], [10.233, 4.856, 19.618], [8.89, 3.046, 22.216], [0.072, 1.25, 19.546], [2.525, 1.297, 21.941], [10.301, 4.793, 21.738], [9.467, 8.333, 18.045], [2.528, 8.299, 21.943], [5.051, 4.8, 21.753], [3.95, 6.511, 20.106], [10.256, 10.051, 23.689], [7.772, 1.294, 21.938], [9.226, 1.397, 18.035], [8.204, 10.057, 18.096], [10.091, 6.584, 13.66], [0.508, 1.762, 14.429], [3.056, 1.144, 14.102], [6.875, 8.54, 18.494], [5.498, 9.934, 14.786], [5.282, 7.95, 15.808], [6.435, 6.267, 19.463], [6.221, 1.345, 12.988], [3.626, 7.004, 15.881], [2.349, 2.719, 16.162], [2.861, 9.981, 18.375], [1.68, 8.444, 18.179], [7.667, 6.572, 13.251], [6.22, 4.377, 15.816], [8.753, 4.774, 18.158], [3.296, 3.447, 12.218], [6.12, 7.318, 14.188], [7.126, 0.845, 14.845], [1.389, 10.125, 19.895], [3.448, 4.807, 18.089], [4.167, 8.267, 18.076], [10.378, 7.594, 15.532], [4.354, 10.384, 13.177], [7.813, 8.143, 11.966], [2.846, 3.267, 14.164]]}, "structure_after_r2SCAN": {"cell_angstrom": [10.5, 10.5, 29.0], "elements": "O O O O O Si Si O O O O O O O Si O O Si O O O Si Si Si Si O O Si O O O Si O Si O O O O O O O Si O O O Si O Si O O Si Si O O Si O Si O O Si Si O O O Si O Si O O Si O Si Hf Hf Hf Hf Hf O O O O Hf O O Hf O Hf Hf Hf O O O O Hf O Hf O O O O O O O O O O O O O O O Hf Hf O Hf O Hf O O O Hf O Hf O O O O Hf O Hf O Hf Hf Hf O O O O O O O O O Hf O O O O O Zr O O O O Ta O Zr Ta O O O Zr O O O Zr Zr O Zr", "tags": "1110111100111110000111101000101100000110110110000100000100101100011000012121212121222121221112221112222122112112122122121111221111112122122122111111111111111111111111111", "positions_angstrom": [[3.367, 8.576, 12.783], [2.392, 7.823, 10.426], [2.296, 4.58, 9.952], [6.349, 4.383, 5.722], [6.963, 8.88, 9.335], [3.156, 7.334, 11.758], [0.82, 5.456, 12.867], [4.621, 6.794, 11.355], [3.03, 7.819, 6.074], [0.044, 4.913, 8.452], [10.448, 0.446, 9.65], [9.42, 2.373, 12.358], [8.724, 0.252, 13.746], [4.899, 4.516, 10.234], [1.028, 0.719, 10.786], [4.617, 9.996, 6.242], [5.6, 1.878, 5.728], [1.66, 4.864, 8.508], [2.139, 3.711, 7.476], [2.148, 6.263, 12.42], [6.926, 5.52, 11.642], [6.432, 0.957, 11.234], [2.472, 9.031, 9.381], [7.954, 4.515, 5.986], [5.726, 5.848, 10.608], [3.749, 8.804, 8.423], [10.024, 2.492, 7.408], [2.183, 3.877, 5.855], [6.32, 2.238, 10.238], [4.959, 3.397, 7.801], [0.473, 0.205, 12.234], [10.176, 3.195, 11.188], [3.728, 3.622, 5.425], [8.817, 10.15, 6.122], [9.662, 0.844, 5.39], [1.021, 2.878, 5.26], [1.15, 9.013, 8.421], [5.148, 10.459, 11.063], [6.32, 6.436, 9.224], [2.187, 6.271, 7.913], [0.0, 4.71, 11.668], [3.533, 3.7, 10.532], [5.723, 0.973, 8.201], [9.435, 8.624, 9.978], [2.377, -0.107, 10.353], [6.803, 7.678, 8.273], [1.872, 5.429, 5.447], [10.202, 9.527, 8.904], [5.679, 7.827, 7.104], [1.071, 2.35, 10.904], [5.149, 3.364, 6.174], [10.038, 2.383, 5.78], [9.385, 9.998, 7.623], [8.171, 4.303, 7.601], [5.798, 0.552, 6.618], [3.768, 2.304, 9.729], [9.48, 3.697, 8.35], [8.848, 3.365, 5.24], [7.802, 0.11, 11.013], [4.233, 8.568, 6.909], [7.977, 9.031, 10.617], [9.239, 3.221, 9.871], [7.244, 10.468, 6.239], [8.555, 5.945, 5.469], [9.135, 7.288, 6.189], [1.368, 4.346, 13.902], [5.227, 2.292, 8.994], [8.223, 7.359, 7.548], [0.26, 7.228, 6.366], [1.817, 6.752, 6.402], [8.934, 8.699, 5.387], [9.982, 1.093, 13.203], [1.286, 0.992, 22.929], [7.941, 2.595, 18.039], [3.881, 2.742, 21.844], [0.442, 7.933, 19.238], [9.129, 6.242, 21.821], [0.578, 9.339, 15.303], [2.765, 4.491, 21.549], [7.611, 4.688, 14.278], [8.01, 4.493, 21.536], [5.3, 4.467, 19.17], [5.252, 2.746, 23.318], [7.694, 9.736, 23.354], [6.546, 0.99, 22.94], [9.47, 9.775, 19.627], [3.882, 6.244, 21.842], [2.878, 2.642, 17.801], [9.127, 9.742, 21.82], [2.438, 2.74, 23.366], [1.646, 0.686, 17.542], [1.308, 5.996, 18.983], [4.425, 9.714, 19.642], [6.546, 4.492, 22.938], [10.496, 2.742, 23.296], [1.291, 4.489, 22.931], [4.158, 1.033, 17.841], [7.401, 9.655, 15.995], [4.053, 2.754, 19.703], [5.291, 0.998, 21.359], [5.292, 7.992, 21.358], [7.695, 6.242, 23.352], [2.437, 6.242, 23.358], [7.256, 2.361, 15.786], [8.011, 7.991, 21.534], [10.538, 0.995, 21.34], [6.639, 2.823, 19.642], [4.755, 3.908, 14.756], [10.539, 7.996, 21.341], [6.382, 6.032, 16.466], [1.21, 6.121, 16.239], [6.548, 7.989, 22.936], [8.121, 6.453, 17.642], [7.694, 2.743, 23.354], [1.29, 7.993, 22.929], [3.25, 9.751, 16.146], [3.88, 9.745, 21.841], [5.25, 9.745, 23.313], [7.055, 0.644, 18.358], [2.436, 9.743, 23.362], [1.71, 0.484, 15.4], [9.37, 6.351, 19.655], [5.448, 1.168, 19.352], [6.261, 3.722, 17.493], [10.497, 6.243, 23.296], [5.25, 6.244, 23.318], [9.339, 2.66, 19.686], [5.542, 7.711, 19.312], [8.663, 6.872, 15.723], [2.87, 6.371, 17.231], [1.222, 2.915, 18.885], [10.451, 4.562, 19.224], [9.128, 2.743, 21.821], [0.25, 0.96, 19.16], [2.763, 0.994, 21.546], [10.539, 4.49, 21.343], [9.762, 8.06, 17.598], [2.766, 7.996, 21.548], [5.289, 4.497, 21.358], [4.157, 6.245, 19.698], [10.494, 9.748, 23.295], [8.01, 0.991, 21.543], [9.453, 1.066, 17.594], [8.415, 9.755, 17.663], [10.217, 6.502, 13.52], [0.349, 1.579, 14.46], [2.999, 1.081, 13.786], [7.243, 8.252, 18.378], [5.401, 9.822, 14.411], [5.341, 7.965, 15.483], [6.641, 5.968, 19.14], [6.198, 1.311, 12.845], [3.785, 6.806, 15.537], [2.492, 2.5, 15.907], [3.07, 9.722, 18.013], [1.99, 8.116, 17.88], [7.837, 6.453, 13.105], [6.382, 4.254, 15.544], [8.964, 4.49, 17.786], [3.412, 3.423, 12.101], [6.272, 7.184, 14.012], [7.057, 0.645, 14.632], [1.589, 9.817, 19.522], [3.671, 4.51, 17.736], [4.506, 8.102, 17.663], [10.518, 7.439, 15.406], [4.272, 10.315, 12.824], [7.845, 8.097, 11.909], [2.972, 3.212, 13.994]]}, "run_times": ["melt and quench of 2 cells with the learned potential PET-MAD, 64 runs (169 atoms): 3,575 to 5,745 s each on 4 vCPUs (AMD EPYC).", "r²SCAN relaxation, 128 runs (169 atoms): 101 to 1,097 s each on 16 vCPUs (AMD EPYC, Intel Xeon).", "HSE06 single point, 4 runs (169 atoms): 649 to 826 s each on 16 vCPUs (AMD EPYC, Intel Xeon)."]}